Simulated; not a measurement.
{"formula": "C2H8NO3P", "space_group": "P2_12_12_1", "property": "orbital make-up of the electronic states", "method": {"name": "r²SCAN+rVV10, with Löwdin's projections of the states", "program": "our DFT code", "known_error": "In our tests on 61 crystals, our DFT code and VASP agreed within 0.05 eV on a centre and 1 point on a share nine times in ten, but another choice of orbitals often changes a share by 10 to 60% of itself, and typically moves a centre by 0.1 eV, or by 0.3 for an early metal's d and 0.7 for a metal's p."}, "notes": ["Our DFT code projects the states on free atoms' orbitals, made orthogonal by Löwdin's method, and our own script averages over energy, so counts and shares are approximate.", "A shell's centre is the mean energy of the middle 80% of its filled states, over all its element's atoms, and its marks are the means around their 10% and 90% points. Its count includes its share of the bonds, so a formally empty shell has one too.", "What a shell has below the lowest energy that is counted, as in the 2s bands of N, O and F, is left out, so its count can be short.", "Energies are from the valence-band top, and states are counted down to −12 eV. A shell may have gaps between its marks, so its centre is a mean and needn't be a level. Weight in a distant band can pull a mark far out, and the centre too.", "The shares of the highest filled and the lowest empty state are means over any states that are degenerate with them. Those within 0.3 eV can differ, since a flatter band nearby can outweigh that state.", "The remaining notes are on the crystal's structure and ground state.", "In a crystal of molecules, the gap in r²SCAN+rVV10 was typically 35 to 45% narrower than by G₀W₀ in our tests."], "caution": "Some of these results are doubtful; see the notes after them.", "values": {"filled_shells": {"C 2p": {"electrons_per_atom": 3.2, "centre_eV": -3.8, "lower_mark_eV": -7.5, "upper_mark_eV": -1.2}, "H 1s": {"electrons_per_atom": 0.6, "centre_eV": -5.09, "lower_mark_eV": -9.2, "upper_mark_eV": -2.1}, "P 3p": {"electrons_per_atom": 1.3, "centre_eV": -4.69, "lower_mark_eV": -8.5, "upper_mark_eV": -2.1}, "O 2p": {"electrons_per_atom": 5.0, "centre_eV": -2.26, "lower_mark_eV": -6.5, "upper_mark_eV": -0.3}, "N 2p": {"electrons_per_atom": 4.0, "centre_eV": -6.24, "lower_mark_eV": -8.3, "upper_mark_eV": -2.4}}, "shares_within_0.3_eV_of_the_valence_band_top_percent": {"O 2p": 75, "C 2p": 12, "N 2p": 5, "H 1s": 3, "P 3p": 1, "the rest": 4}, "shares_within_0.3_eV_of_the_conduction_band_bottom_percent": {"H 1s": 41, "C 2p": 8, "P 3p": 4, "O 2p": 2, "N 2p": 1, "the rest": 43}, "shares_of_the_highest_filled_state_percent": {"O 2p": 66, "C 2p": 19, "N 2p": 5, "H 1s": 4, "P 3p": 1, "the rest": 4}, "shares_of_the_lowest_empty_state_percent": {"H 1s": 43, "C 2p": 8, "P 3p": 4, "O 2p": 2, "N 2p": 1, "the rest": 43}}, "structure": {"cell": {"a": 4.787, "b": 10.084, "c": 10.487}, "sites": [["C", "4a", 0.1228, 0.1979, 0.3503], ["C", "4a", 0.2382, 0.2147, 0.2164], ["H", "4a", 0.0314, 0.5106, 0.8664], ["H", "4a", 0.0265, 0.8477, 0.3875], ["H", "4a", 0.0334, 0.7883, 0.7184], ["H", "4a", 0.1047, 0.705, 0.1491], ["H", "4a", 0.1578, 0.4188, 0.2312], ["H", "4a", 0.1836, 0.1012, 0.3877], ["H", "4a", 0.206, 0.2737, 0.4142], ["H", "4a", 0.177, 0.6292, 0.5969], ["P", "4a", 0.1273, 0.0814, 0.1086], ["O", "4a", 0.1617, 0.1287, 0.9732], ["O", "4a", 0.1624, 0.5371, 0.3545], ["O", "4a", 0.1696, 0.0368, 0.6434], ["N", "4a", 0.1642, 0.3466, 0.1603]], "relaxed_in": "r²SCAN+rVV10", "starting_structure": "a measured one from the Crystallography Open Database"}, "ground_state": {"method": "r²SCAN+rVV10", "program": "our DFT code", "energy_above_hull_meV_per_atom": 70, "magnetic_order": "none"}, "notes_on_the_results": {"notes": ["The rest of the states lies in shells that aren't named, such as most elements' outer s, or in no orbital, as between the atoms. At the conduction-band bottom it is so large that the named shells are a poor description."]}, "run_times": {"this_property": ["Our DFT code, r²SCAN+rVV10 single point with density of states (60 atoms, 54 k-points, 432-point k-mesh for the density of states): 2.4 min on 16 vCPUs (AMD EPYC)."]}}